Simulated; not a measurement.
{"step": "AlH3(N(CH3)3)* → AlH2(N(CH3)3)* + H*", "covered_by": "F*, 24 in the cell, or 17.5 a nm²", "face": "γ-TiAl(110)", "about": "Part of a network of reactions for the thermal atomic layer deposition of TiAl on itself. The slab was cut from the crystal at rev-vdW-DF2's lattice (a = 2.808, c = 4.064 Å), and is 8.4 Å thick, with its lowest 57% of atoms held and Al outermost. Its indices are those of the usual four-atom cell, whose a is √2 times that one. In rev-vdW-DF2 it had the lowest surface energy, by only 1 to 3%, of 8 endings of 5 low-index faces that aren't polar, each in its smallest cell, at chemical potentials midway between those of the film's equilibria with its two neighbouring solids. In rev-vdW-DF2's tests of this slab with Cl, CO and an adatom, a finer k-mesh than the energies' moved an energy of adsorption by up to 0.02 eV (1.3%), a wider cell (where the site was the same) by 0.02 eV (1.4%), and more held layers by 0.09 eV (6.0%), where the percentages are of those energies' mean size. The film is taken to be this form of the crystal, though it may grow in another, or be amorphous. The clean slab has no moment in rev-vdW-DF2, but r²SCAN+rVV10 has a magnetic state that is 5 meV an atom lower, which isn't used.", "method": "Plane-wave PAW DFT in our DFT code. rev-vdW-DF2 made the structures and vibrations, from starts that learned potentials proposed, and r²SCAN+rVV10, optB88-vdW and RPBE are single points on those structures. optB88-vdW is close kin to rev-vdW-DF2, so their agreement shows little. RPBE has no dispersion, so it binds large fragments too weakly, to the slab and to each other. A star marks what is adsorbed. Energies are electronic, with no zero-point energy unless they say so. PET-MAD ran with D3 dispersion. The slab is Al48Ti36, with its lowest 48 atoms held, in a cell of 1.37 nm² by 30 Å, with a dipole correction. Its k-mesh is 2×2 shifted for structures and 3×3 for energies, which are extrapolated from a Gaussian smearing of 0.2 eV. Each energy had a search for lower electronic states. rev-vdW-DF2's also tested for a magnet, and the other methods have spin only where it found one. In a bond or a structure the slab's atoms are marked (s) and the layer's (l), and z is from the slab's highest atom under the layer alone. Atoms count as bonded within 1.22 times the sum of their covalent radii plus 0.1 Å, and hollows of different stacking aren't told apart. Wavenumbers are with the slab held still, so by the reduced mass the stretch of a bond to one of its atoms is too low, by up to about half where that atom is much the lighter. The layer is held still too, so the stretch of a heavy atom's bond to one of its light atoms can be several times too low. The layer's copies are spectators, and whatever the equation names is added to them. Every structure has that same count, which stay whole on the slab but are arranged anew, and its energy is taken against the layer alone, as its own search arranged it, which needn't be the lowest way. What is added can squeeze the spectators into the rest of a small cell, which can cost more than on a wide face at this coverage. Only a metal atom that is added, bare or in a complex, may bond to spectators, and not if one of its ligands is their like. Any other bond to one counts as another species, and so as another step. Whether such a layer would form, or last at a process's temperature, isn't tested here. Each reactant and product is at its lowest found, in a cell of its own with the whole layer. But AlH3(N(CH3)3)* was sought by landing the free molecule, so a lower form may lie behind a barrier. A path may pass through such a form, and the values still count from the given one.", "the_layer_alone_in_rev-vdW-DF2": {"copies_by_their_bonds": {"F to 2 Al": 16, "F to 1 Al and 2 Ti": 8}, "copies_under_a_slab_atom": 2, "it_rebuilds_the_face": "It moves atoms of the slab by up to about 1.3 Å."}, "search": "The learned potential PET-MAD began 18 scans and 40 guesses with the bonds half made, tried tops in 96 further arrangements of the spectators, and refined the lowest.", "known_errors": ["Against 15 barriers of small molecules on Ru, Rh, Ir and NiAl, derived from measurements (three are those of functionals that match molecular beams, one of them RPBE), the mean absolute error was 0.41 eV (46% of the mean size) in rev-vdW-DF2, 0.50 (55%) in r²SCAN+rVV10, 0.35 (39%) in optB88-vdW and 0.16 (18%) in RPBE. On average rev-vdW-DF2 put the 7 from the gas 0.56 eV (77%) too low, the 5 splittings on the surface 0.29 eV (31%) too low and the 3 recombinations 0.28 eV (22%) too high. In rev-vdW-DF2, 29 differences between them of over 0.2 eV (0.87 on average) were 58% off, and 86% had the right sign. So rev-vdW-DF2 missed our pass mark (0.2 eV and 25%, with differences under 50% off and 85% right in sign). RPBE met it. Trends between faces are barely tested. No measured case had a halogen, a precursor or a large ligand, or was on Mo or a silicide.", "In all 26 whole reactions that were checked against tabulated enthalpies (of metal halides, carbonyls and RuO₄), all four methods put the way from the gaseous precursor to the film too far uphill, by a mean 1.6 to 1.9 eV a molecule (47% to 57% of the mean size). Their spread doesn't show this error, and how it's shared among the steps is unknown.", "That check is of clean faces. Among spectators only two values were checked, water's binding among O on Ru and CO's barrier to burning among O on Rh (with 0.44 of a layer, against the measured 0.5), and the mean absolute error was 0.18 eV (20% of the mean size) in rev-vdW-DF2, 0.33 (37%) in r²SCAN+rVV10, 0.18 (21%) in optB88-vdW and 0.27 (30%) in RPBE. These are too few for a pass.", "A lower arrangement may exist. A fragment that is no step's reactant has seldom had such a start.", "Of 161 random states and tops on covered faces, a search twice as long from another seed found one lower by over 0.1 eV for 29 (18%), by 1.12 eV at most, and only a higher one for 25. It found one for 1 of the 2 that had none.", "In 14 random cases with no spin in the narrower cells, VASP's r²SCAN+rVV10 gave the saddles' heights over their two ends within 0.008 eV of this program's on average (1.0% of their mean size), and 0.04 eV at worst."], "outcome": "Its barrier is unknown, which doesn't show that the step is slow. At the top that was found, a spectator had reacted or been pushed off, or an atom of the slab had left its site. That may mean that the layer leaves it no room or reacts with it, or only that the search failed.", "notes": ["AlH3(N(CH3)3)* is bound differently on the clean face (Al to 4 Al and 1 Ti; H to 1 Al and 2 Ti; H to 1 Al (×2)), so the two faces' values are of unlike states."], "doubts": ["Some of these results are doubtful; see the notes after them."], "notes_on_the_results": {"doubts": ["AlH3(N(CH3)3)*, with the layer, moves an atom of the slab by about 1.28 Å, so it doesn't simply lie on the face as that was cut.", "In rev-vdW-DF2 3 of 7 starts of AlH3(N(CH3)3)* didn't stay as they were. The lowest of those moved an atom of the surface by 1.9 Å, 0.51 eV below the given state, which may be short-lived.", "On PET-MAD 24 of 112 starts of AlH3(N(CH3)3)* broke up, so it may split where it reaches the slab, as most of those starts put it in a ready hole in the layer. Its state is only the lowest that stayed whole.", "H*, with the layer, moves an atom of the slab by about 1.27 Å, so it doesn't simply lie on the face as that was cut."]}, "run_times": ["a search for a fragment's layers with the learned potential PET-MAD (116 atoms): 7,707 s on 16 vCPUs (AMD EPYC).", "anneals by molecular dynamics, and relaxations with a learned potential, and not DFT (108 atoms): 77 s on one shared H100.", "relaxations with a learned potential, and not DFT (108 atoms): 2 s on one shared H100.", "rev-vdW-DF2 relaxation of a slab in our DFT code, 4 runs (108 atoms): 86 to 126 s each on 16 vCPUs (AMD EPYC).", "rev-vdW-DF2 single point on a slab in our DFT code, with a search for lower electronic states, 4 runs (108 to 125 atoms): 22 to 1,838 s each on 16 vCPUs (AMD EPYC, Intel Xeon).", "a search for a fragment's poses with the learned potential PET-MAD (101 atoms): 606 s on 16 vCPUs (AMD EPYC).", "a search for a step's saddles with the learned potential PET-MAD, 2 runs (101 to 125 atoms): 1,276 to 2,414 s each on 16 vCPUs (AMD EPYC, Intel Xeon).", "a search for a fragment's poses among spectators with the learned potential PET-MAD (125 atoms): 3,764 s on 16 vCPUs (Intel Xeon).", "rev-vdW-DF2 search for a saddle and its ends in our DFT code, with the learned potential PET-MAD choosing the steps (125 atoms): 4,426 s on 16 vCPUs (Intel Xeon).", "r²SCAN+rVV10 single point on a slab in our DFT code, with a search for lower electronic states, 2 runs (108 to 125 atoms): 185 to 893 s each on 16 vCPUs (AMD EPYC, Intel Xeon).", "optB88-vdW single point on a slab in our DFT code, with a search for lower electronic states, 2 runs (108 to 125 atoms): 52 to 77 s each on 16 vCPUs (AMD EPYC).", "RPBE single point on a slab in our DFT code, with a search for lower electronic states, 2 runs (108 to 125 atoms): 73 to 181 s each on 16 vCPUs (Intel Xeon).", "rev-vdW-DF2 force constants of an adsorbate by finite differences in our DFT code, 3 runs (125 atoms): 613 to 1,183 s each on 16 vCPUs (AMD EPYC, Intel Xeon)."]}